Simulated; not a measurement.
{"material": "amorphous Sn₆₆Si₂₇Zn₇ oxide", "nominal_atomic_percent": {"O": 65.87, "Si": 9.22, "Sn": 22.53, "Zn": 2.39}, "how_its_cells_were_made": "The learned potential PET-MAD-S 1.6 cooled 6 melts of about 98 atoms (starting temperature 3700 to 4100 K) at 81 to 90 K/ps, with its pressure corrected to DFT's, to 45% of their starting temperature, and then to 300 K in a few ps. VASP, in r²SCAN+rVV10 without spin, then relaxed each glass's atoms and volume at 0 K. Springs kept the hot anions from pairing. So fast a quench leaves more disorder than a real glass has, and the composition may really crystallise or unmix.", "cell": "Number 1 of 6. One cell's values scatter about the glass's.", "atoms_in_the_cell": {"O": 64, "Si": 9, "Sn": 22, "Zn": 2}, "structure": {"method": "A learned potential's quench, last relaxed in r²SCAN+rVV10 by our DFT code.", "cubic_cell_side_angstrom": 11.131, "positions_angstrom": {"O": [[4.28, 5.27, 9.1], [2.02, 5.98, 5.79], [10.11, 2.11, 5.18], [10.36, 10.42, 4.22], [8.12, 6.64, 5.42], [1.3, 3.29, 4.18], [2.55, 7.67, 7.89], [3.44, 2.42, 10.74], [8.38, 2.84, 6.68], [10.58, 0.16, 1.24], [7.97, 11.13, 4.26], [8.44, 3.63, 0.53], [3.74, 1.75, 2.48], [10.9, 2.98, 7.59], [6.22, 4.93, 4.88], [9.49, 5.57, 10.13], [6.36, 4.26, 7.57], [5.56, 0.57, 5.42], [1.13, 0.06, 10.05], [0.8, 9.26, 2.52], [6.2, 2.03, 1.06], [5.42, 10.83, 0.08], [6.7, 1.7, 8.38], [7.83, 10.95, 1.17], [8.75, 4.47, 3.09], [9.58, 1.12, 9.87], [3.74, 9.79, 9.43], [10.89, 0.03, 7.13], [4.93, 8.15, 1.71], [5.61, 9.45, 7.19], [1.42, 5.49, 8.69], [1.55, 0.36, 3.62], [10.19, 4.49, 5.15], [4.26, 1.0, 8.1], [0.18, 2.87, 1.69], [4.71, 6.68, 6.87], [0.23, 3.1, 10.26], [9.09, 1.9, 2.41], [9.61, 7.47, 2.53], [2.82, 7.69, 0.08], [1.97, 6.95, 2.76], [0.19, 8.41, 0.04], [2.89, 10.62, 0.66], [9.71, 5.06, 7.4], [0.11, 5.36, 3.1], [7.52, 7.04, 7.91], [3.37, 3.54, 7.11], [6.8, 5.39, 10.34], [10.96, 7.78, 7.96], [8.02, 10.77, 6.97], [8.32, 3.53, 9.17], [2.82, 1.25, 5.93], [5.84, 0.03, 2.79], [6.77, 2.29, 3.93], [5.63, 4.19, 2.46], [5.25, 7.56, 9.9], [10.54, 7.32, 5.41], [0.73, 5.84, 0.22], [3.76, 3.77, 4.42], [1.52, 9.26, 5.18], [2.75, 4.49, 1.86], [4.65, 5.37, 0.45], [2.0, 1.71, 8.47], [4.14, 6.04, 3.58]], "Si": [[6.46, 0.73, 4.12], [8.2, 4.63, 10.34], [5.0, 4.69, 3.92], [0.89, 10.08, 3.94], [9.85, 3.49, 6.4], [3.15, 1.97, 7.32], [6.29, 0.36, 1.26], [5.27, 5.91, 10.16], [7.36, 3.08, 7.94]], "Sn": [[0.95, 10.12, 0.64], [9.99, 2.06, 0.4], [3.16, 0.61, 9.93], [10.51, 3.3, 3.47], [3.1, 5.43, 7.54], [1.12, 7.76, 6.39], [4.28, 9.15, 0.17], [6.11, 0.19, 7.28], [10.84, 4.58, 9.02], [9.42, 0.33, 5.86], [4.26, 3.17, 1.23], [3.64, 6.64, 1.66], [4.44, 8.32, 8.16], [6.54, 5.92, 6.54], [9.5, 6.16, 4.03], [2.1, 5.16, 3.86], [7.43, 3.21, 2.32], [9.16, 10.97, 2.62], [9.31, 7.05, 7.11], [0.05, 1.18, 8.69], [2.74, 1.88, 4.11], [0.24, 7.13, 1.66]], "Zn": [[1.34, 7.16, 9.94], [1.27, 4.07, 0.62]]}}, "density": {"method": "The volume that VASP's r²SCAN+rVV10 gave after the learned potential's quench.", "known_error": "It was 4% from the measured density (root mean square) in 45 oxide glasses and dense films.", "g_per_cm3": 4.84}, "thermal_conductivity": {"method": "Calculated by the harmonic theory of Allen and Feldman, in r²SCAN+rVV10 without spin, by our plane-wave PAW DFT code. That relaxed the cell's atoms again at its volume, to 0.003 eV/Å, and found its force constants by perturbation theory, at 500 eV and Γ. They were interpolated to 4×4×4 wavevectors, with the long-ranged forces of the Born charges. A mode's diffusivity sums its couplings to the others by the heat flux, and we gave that sum's delta function a Gaussian's standard deviation of 1.2 meV, which is four spacings of the lower half of the modes. The modes have Bose–Einstein statistics, and the structure is frozen at every temperature. Anharmonicity, the long free paths of sound waves, any electrons' heat and a film's interfaces are left out.", "known_error": "It usually reads low, and it failed its check on films. For about 55 bulk oxide glasses at room temperature, it gave a median 0.8 of the measured value, and 0.65 to 1.1 for eight in ten. About a quarter of those were measured as diffusivities, which we multiplied by our own heat capacities. For 19 oxide and nitride films the median was 0.8 too, but that range was 0.5 to 1.6, and it predicted the changes between one laboratory's films no better than assuming none. In–Zn and In–Ga–Zn oxides read 0.45 to 0.75, and no oxide of Hf or Zr could be checked. Other temperatures are nearly unchecked, and the cold values can be much lower still, as Si₃N₄'s was at 100 K.", "at_300_k_w_per_m_k": 0.578, "along_x_y_and_z_at_300_k_w_per_m_k": [0.63, 0.472, 0.633], "by_temperature_w_per_m_k": {"100 K": 0.333, "150 K": 0.433, "200 K": 0.5, "250 K": 0.546, "300 K": 0.578, "400 K": 0.619, "500 K": 0.641, "600 K": 0.655}}, "dielectric_response": {"method": "Perturbation theory in r²SCAN+rVV10 by our DFT code, on a shifted 2×2×2 mesh, with the ions' part from the harmonic modes at Γ. One soft mode can dominate that part in a cell.", "known_error": "These weren't themselves checked against measurements. In 356 oxide cells both constants were a median 2% above those of a method in VASP, whose static constant erred by about 25% against measured oxides. That one was 1.6 to 1.8 times too high for five of nine films with much La or Zr, and only 0.4 to 0.6 of the four highest measured constants, those of Nb₂O₅, SrTa₂O₆, LaLuO₃ and a bismuth borate.", "electronic_dielectric_constant": 3.31, "static_dielectric_constant": 9.28, "mean_born_charges_e": {"O": -1.85, "Si": 3.33, "Sn": 3.83, "Zn": 2.11}}, "run_times": ["r²SCAN+rVV10 relaxation, perturbation theory with a field and Allen–Feldman sums in our DFT code (97 atoms): 616 s on 16 vCPUs (AMD EPYC)."]}